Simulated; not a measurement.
{"what": "Decomposition of SiF2I2 in the gas", "formula": "SiF2I2", "about": "The first step by which one uncharged molecule falls into two, in the gas, which competes with atomic layer deposition. Routes of several steps, chains of radicals, reactions between molecules and those on surfaces weren't searched, and any of them can be far faster. The molecule is a precursor, a co-reactant or a possible by-product of a cycle that deposits a conductor, and may never have been made. Formulas show which atoms are joined, and no multiple bonds.", "method": {"program": "The DFT code, in Gaussian basis sets, with all electrons and scalar relativity (X2C), but for the values that are marked as in plane waves.", "search": "The learned potential OrbMol-v2 searched each species' shapes, conformers and spins. It also ranked the breaking of every bond outside a ring, and the usual eliminations, in which an atom or group moves through a ring of up to six to another that then leaves. It sought the saddles of up to six with low products. DFT followed the loss of each ligand from a metal, and what the potential found likeliest of the rest. Retro-ene steps, those that break two bonds of a ring, and most within one alkyl group weren't searched.", "structures": "The lowest few forms of each low spin, and the saddles, were relaxed in PBE0-D3(BJ), which also gave the harmonic vibrations. That used x2c-TZVPPall on C and H, and the energies' basis on other atoms.", "energies": "Single points on those structures, each with a search for lower electronic states, in x2c-TZVPPall (quadruple zeta from K on) with added diffuse functions, and with no counterpoise correction. Open shells are unrestricted, and so is a singlet where that lowers it. Each species has the spin that is lowest in ωB97M-V, which is the main method, and a saddle has the molecule's. ωB97M(2) is a double hybrid, which can fail badly for a partly filled d shell.", "CCSD(T)": "On restricted Hartree–Fock orbitals, in x2c-TZVPPall, plus MP2's change on going to x2c-QZVPPall with added diffuse functions. Hf to Hg instead have cc-pwCVTZ-PP and cc-pwCVQZ-PP, with core potentials. The valence is correlated, with any shells just under it. It isn't extrapolated to a complete basis.", "plane_waves": "Four functionals that are used on metals' surfaces are shown for comparison, and enter no rate. They are PAW single points on the same structures and spins, with 10 Å or more between periodic images, and cutoffs centred on 510 or 570 eV. RPBE has no dispersion, and optB88-vdW is close kin to rev-vdW-DF2, so their agreement shows little.", "thermal_terms": "An ideal gas of rigid rotors with unscaled harmonic vibrations, in one conformer. The entropy of modes under about 100 cm⁻¹ is damped by Grimme's formula. All the methods share these terms, and the spin–orbit shift.", "charges_and_bond_orders": "Intrinsic charges come from the DFT code's own form of intrinsic atomic orbitals, and bond orders are Wiberg–Mayer indices in similar orbitals.", "rates": "A channel with a saddle has transition-state theory's rate, with no tunnelling. One without is a rough ceiling, as no path was calculated: the equilibrium constant, times the rate at which its products would rejoin at every collision of hard spheres 5 Å across. That ceiling and kT/h cap every channel. A barrier to rejoining, a change of spin or the need to line up can make the real rate lower by powers of ten. Each is then slowed to 100 Pa of N2 by Lindemann and Hinshelwood's formula, with strong collisions and harmonic states. They're forward rates alone, and an error of 10 kJ/mol changes one 8-fold at 300 °C. The shared entropies' error can be tenfold too, and isn't in the spread."}, "check_against_measurements": "On 36 measured main-group bond enthalpies (nearly all to H, halogens or alkyls, and none of them to Ga or In), ωB97M-V is off by a mean of 10 kJ/mol (3.1%), and passes the marks that were set beforehand. A check on 9 measured activation energies (of β-hydride elimination from alkyls of B, Al and Ga, and of the decay of SiH4, Si2H6 and GeH4) missed its marks, as only 5 gave a saddle in PBE0. With ωB97M-V added for such saddles, 9 of the same cases give one, and ωB97M-V is off by a mean of 10 kJ/mol (6.3%), and most on Si2H6, whose saddle lies under its products. Its changes between like molecules are 83% off, and too few are clear for a verdict. Against 5 measured rates of silanes' and aluminium alkyls' eliminations at high pressure, the rates were off by a mean factor of 18.1 in ωB97M-V, 19.8 in PBE0-D3(BJ) and 86.0 in r²SCAN-D4. As free-energy barriers, in ωB97M-V, 8 differences between them of over 0.2 eV (0.68 on average) were 29% off, and 100% had the right sign. So ωB97M-V missed our pass mark (tenfold, with differences under 50% off and 85% right in sign). No transition metal's rate was checked, nor the slowing at low pressure.", "searched": {"starts_of_the_molecule": 16, "channels_ranked_by_the_learned_potential": 5, "saddles_sought": 1, "saddles_that_it_found": 1}, "doubts": ["Some of these results are doubtful; see the notes after them."], "channels": [{"reaction": "SiF2I2 → SiF2I + I", "how": "a covalent bond breaks", "products_less_the_molecule": {"enthalpy_at_298_K_kJ_per_mol": {"ωB97M-V": 301.6, "PBE0-D3(BJ)": 300.2, "r²SCAN-D4": 294.4, "ωB97M(2)": 311.3, "CCSD(T)": 308.7}, "agreement": "They agree on its sign, and span 17 kJ/mol, or 6% of ωB97M-V's.", "the_same_in_plane_waves": {"rev-vdW-DF2": 288.5, "r²SCAN+rVV10": 296.8, "optB88-vdW": 285.4, "RPBE": 262.8}, "spin–orbit_shift_within_those_kJ_per_mol (self-consistent two-component PBE0's)": -32.0, "PBE0-D3(BJ)_entropy_at_298_K_and_1_bar_J_per_mol_K": 144}, "ceiling_on_the_forward_rate_at_300_°C": {"log10_per_s_in_100_Pa_of_N2": {"ωB97M-V": -12.1, "PBE0-D3(BJ)": -12.0, "r²SCAN-D4": -11.5, "ωB97M(2)": -12.9, "CCSD(T)": -12.7}, "in_ωB97M-V": {"at_high_pressure": {"log10_per_s": -10.3, "Arrhenius_energy_kJ_per_mol": 300, "log10_of_the_prefactor_per_s": 17.1}, "log10_of_the_share_of_10_Pa_of_this_reactant_that_this_step_alone_would_split_at_equilibrium": -7.9}}}, {"reaction": "SiF2I2 → SiF2 + I2", "how": "I and I join and leave the same Si", "products_less_the_molecule": {"enthalpy_at_298_K_kJ_per_mol": {"ωB97M-V": 265.6, "PBE0-D3(BJ)": 287.8, "r²SCAN-D4": 300.2, "ωB97M(2)": 274.4, "CCSD(T)": 278.7}, "agreement": "They agree on its sign, and span 35 kJ/mol, or 13% of ωB97M-V's.", "the_same_in_plane_waves": {"rev-vdW-DF2": 248.8, "r²SCAN+rVV10": 301.5, "optB88-vdW": 246.7, "RPBE": 236.2}, "spin–orbit_shift_within_those_kJ_per_mol (self-consistent two-component PBE0's)": -3.9, "PBE0-D3(BJ)_entropy_at_298_K_and_1_bar_J_per_mol_K": 154}, "saddle": {"notes": "It's the lowest of 16 tries with the learned potential, refined in PBE0-D3(BJ). It was followed downhill to both sides in PBE0-D3(BJ).", "over_the_molecule": {"enthalpy_at_298_K_kJ_per_mol": {"ωB97M-V": 335.4, "PBE0-D3(BJ)": 317.5, "r²SCAN-D4": 313.3, "ωB97M(2)": 349.2, "CCSD(T)": 341.5}, "agreement": "They agree on its sign, and span 36 kJ/mol, or 11% of ωB97M-V's.", "the_same_in_plane_waves": {"rev-vdW-DF2": 274.4, "r²SCAN+rVV10": 312.6, "optB88-vdW": 271.1, "RPBE": 273.8}, "spin–orbit_shift_within_those_kJ_per_mol (self-consistent two-component PBE0's)": -13.6, "PBE0-D3(BJ)_entropy_at_298_K_and_1_bar_J_per_mol_K": 29}, "in_PBE0-D3(BJ)": {"imaginary_wavenumber_cm⁻¹": 415, "breaking": [{"bond": "Si–I", "length_Å": 3.754, "PBE0_order": 0.19}, {"bond": "Si–I", "length_Å": 2.664, "PBE0_order": 0.8}], "forming": [{"bond": "I–I", "length_Å": 2.897, "PBE0_order": 0.62}], "atoms_Å": "F 0.000 0.000 0.000; Si -1.340 -0.784 0.374; F -2.291 -0.520 -0.885; I -0.666 -3.329 -0.032; I -0.265 -3.407 2.836"}}, "forward_rate_at_300_°C": {"log10_per_s_in_100_Pa_of_N2": {"ωB97M-V": -16.3, "PBE0-D3(BJ)": -14.6, "r²SCAN-D4": -14.3, "ωB97M(2)": -17.5, "CCSD(T)": -16.8}, "in_ωB97M-V": {"at_high_pressure": {"log10_per_s": -16.2, "Arrhenius_energy_kJ_per_mol": 335, "log10_of_the_prefactor_per_s": 14.3}, "log10_of_the_share_of_10_Pa_of_this_reactant_that_this_step_alone_would_split_at_equilibrium": -6.1}}}], "these_channels_together": {"conditions": "10 Pa of the vapour in 100 Pa of N2. In ωB97M-V at 300 °C the fastest is SiF2I2 → SiF2I + I, which has only a ceiling. It's for single molecules, with no oligomer counted.", "fastest_of_them_at_300_°C": "the same in every method", "log10_of_the_ceiling_on_the_forward_rate_per_s": {"100 °C": {"ωB97M-V": -26.0, "PBE0-D3(BJ)": -25.8, "r²SCAN-D4": -25.0, "ωB97M(2)": -27.2, "CCSD(T)": -26.9}, "200 °C": {"ωB97M-V": -17.5, "PBE0-D3(BJ)": -17.4, "r²SCAN-D4": -16.8, "ωB97M(2)": -18.5, "CCSD(T)": -18.2}, "300 °C": {"ωB97M-V": -12.1, "PBE0-D3(BJ)": -12.0, "r²SCAN-D4": -11.5, "ωB97M(2)": -12.9, "CCSD(T)": -12.7}, "400 °C": {"ωB97M-V": -8.4, "PBE0-D3(BJ)": -8.3, "r²SCAN-D4": -7.9, "ωB97M(2)": -9.1, "CCSD(T)": -8.9}}, "spread_across_methods_in_powers_of_ten": {"100 °C": 2.2, "200 °C": 1.7, "300 °C": 1.4, "400 °C": 1.1}, "°C_at_which_the_ceiling_on_the_forward_rate_reaches_0.01_per_s": {"ωB97M-V": 710, "PBE0-D3(BJ)": 705, "r²SCAN-D4": 685, "ωB97M(2)": 745, "CCSD(T)": 735}, "°C_at_which_SiF2I2 → SiF2I + I_alone_would_split_1%_of_10_Pa_of_its_reactant_at_equilibrium": {"ωB97M-V": 735, "PBE0-D3(BJ)": 730, "r²SCAN-D4": 710, "ωB97M(2)": 765, "CCSD(T)": 755}}, "species": [{"species": "SiF2I2", "spin_in_ωB97M-V": "singlet", "in_PBE0-D3(BJ)": {"bond_lengths_Å": {"Si–F": [1.58], "Si–I": [2.4]}, "dipole_moment_D": 1.19, "highest_filled_level_eV": -8.1, "orbital_gap_eV": 6.43, "zero_point_energy_kJ_per_mol": 21.5, "entropy_at_298_K_J_per_mol_K": 363, "atoms_Å": "F 0.000 0.000 0.000; Si -1.072 -1.118 0.303; F -2.483 -0.501 -0.041; I -0.669 -3.001 -1.130; I -1.001 -1.656 2.642"}}, {"species": "SiF2I", "spin_in_ωB97M-V": "doublet", "in_PBE0-D3(BJ)": {"bond_lengths_Å": {"Si–F": [1.59], "Si–I": [2.44]}, "atoms_Å": "F 0.000 0.000 0.000; Si 1.462 -0.621 0.002; F 1.269 -2.197 -0.029; I 2.668 0.102 -1.990"}}, {"species": "I", "spin_in_ωB97M-V": "doublet"}, {"species": "SiF2", "spin_in_ωB97M-V": "singlet", "in_PBE0-D3(BJ)": {"bond_lengths_Å": {"Si–F": [1.6]}, "atoms_Å": "F 0.000 0.000 0.000; Si 1.590 -0.198 -0.012; F 1.700 -1.678 -0.615"}}, {"species": "I2", "spin_in_ωB97M-V": "singlet", "in_PBE0-D3(BJ)": {"bond_lengths_Å": {"I–I": [2.65]}, "atoms_Å": "I 0.000 0.000 0.000; I 1.816 1.906 -0.337"}}], "relaxed_again_in_plane_waves": {"method": "From the same search, relaxed in rev-vdW-DF2 with the spin held, and with vibrations by finite differences. Its entropy is harmonic, at 1 bar, with softer modes raised to 50 cm⁻¹.", "species": [{"species": "SiF2I2", "in_rev-vdW-DF2": {"spin": "singlet", "entropy_at_298_K_J_per_mol_K": 368, "wavenumbers_cm⁻¹_(imaginary_as_negative)": "79 158 191 207 214 355 463 838 915"}}]}, "notes_on_the_results": {"doubts": ["In ωB97M-V, the saddle of SiF2I2 → SiF2 + I2 is a mixture of spins (⟨S²⟩ is 0.30, against 0.00 for a pure singlet), and its energy isn't corrected for that.", "The DFT code warned of the saddle of SiF2I2 → SiF2 + I2 in r²SCAN-D4 (changed spin), so that method's value is less sure."]}, "run_times": ["search over shapes, conformers and spins, with the learned potential OrbMol-v2, 4 runs (2 to 5 atoms): 8 to 18 s each on 4 vCPUs (AMD EPYC, Intel Xeon).", "rev-vdW-DF2 relaxations and vibrations in plane waves, in the DFT code (5 atoms): 389 s on 8 vCPUs (AMD EPYC).", "single points in four functionals in plane waves, in the DFT code, 8 runs (1 to 5 atoms): 76 to 464 s each on 8 vCPUs (AMD EPYC).", "PBE0-D3(BJ) relaxations and vibrations, in the DFT code, 5 runs (1 to 5 atoms): 8 to 294 s each on 4 vCPUs (AMD EPYC).", "single points in four functionals, with PBE0's charges and bond orders, in the DFT code, 6 runs (1 to 5 atoms): 8 to 223 s each on 4 vCPUs (AMD EPYC).", "survey of the ways to fall apart, with the learned potential OrbMol-v2 (5 atoms): 24 s on 4 vCPUs (Intel Xeon).", "PBE0 single points without and with spin–orbit coupling, in the DFT code, 6 runs (1 to 5 atoms): 5 to 128 s each on 4 vCPUs (AMD EPYC).", "CCSD(T) in a triple-zeta basis, and MP2 in a quadruple-zeta one, in the DFT code, 2 runs (5 atoms): 22 to 45 s each on 16 vCPUs (AMD EPYC).", "CCSD(T) in a triple-zeta basis, and MP2 in a quadruple-zeta one, in the DFT code, 2 runs (2 to 4 atoms): 7 to 48 s each on 8 vCPUs (AMD EPYC).", "CCSD(T) in a triple-zeta basis, and MP2 in a quadruple-zeta one, in the DFT code, 2 runs (1 to 3 atoms): 4 to 5 s each on 4 vCPUs (AMD EPYC).", "search for a saddle point, with the learned potential OrbMol-v2 (5 atoms): 61 s on 4 vCPUs (AMD EPYC).", "PBE0-D3(BJ) saddle search and vibrations, in the DFT code (5 atoms): 2,142 s on 4 vCPUs (AMD EPYC)."]}